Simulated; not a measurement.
{"formula": "Zr2Cu2In", "space_group": "P4_2/mnm", "property": "plasma frequency and Fermi velocity", "method": {"name": "r²SCAN", "program": "The DFT code and BoltzTraP2 26.3.1", "known_error": "In our tests on 28 metals, its plasma frequencies missed the measured ones by 13% in the median and were mostly too high, most of all in the magnets Fe and FeSn, at 1.7 and 2.6 times the measured."}, "notes": ["BoltzTraP2 interpolated the bands from 70 irreducible k-points. The sums over the Fermi surface are at 300 K, without spin–orbit coupling. The plasma frequency is Drude's, unscreened. All electrons are taken to have one mean free path λ, which isn't calculated. Correlations that make electrons heavier are left out.", "These are the figures of the magnetic order that is given, and can change much with that order."], "caution": "The crystal's structure or ground state is in some doubt; see the notes after the results.", "structure": {"cell": {"a": 7.221, "c": 6.842}, "sites": [["Zr", "4f", 0.1512, 0.1512, 0], ["Zr", "4g", 0.3079, 0.6921, 0], ["Cu", "8j", 0.3772, 0.3772, 0.2019], ["In", "4d", 0, 0.5, 0.25]], "relaxed_in": "r²SCAN", "starting_structure": "a calculated one from the Open Quantum Materials Database"}, "values": {"plasma_frequency_eV": 1.81, "rms_fermi_velocity_1e5_m_per_s": 2.41, "resistivity_times_mean_free_path_1e-16_ohm_m2": 40.7, "lowest_plasma_frequency_eV": 1.77, "highest_plasma_frequency_eV": 1.83, "resistivity_times_mean_free_path_along_best_axis_1e-16_ohm_m2": 38.5, "resistivity_times_mean_free_path_along_worst_axis_1e-16_ohm_m2": 42.0, "spin_polarisation_of_current_percent": -12}, "ground_state": {"method": "r²SCAN", "program": "dft", "energy_above_hull_meV_per_atom": 0, "magnetic_order": "ferromagnetic", "kind_of_order_is_decided_in_this_method": false}, "notes_on_the_results": {"notes": ["The plasma frequency is 1.83 eV in the ab plane and 1.77 along c, with a root mean square of 1.81.", "The resistivity times λ is 42.0 × 10⁻¹⁶ Ω m² in the ab plane and 38.5 along c, with a harmonic mean of 40.7.", "The mean plasma frequency is 1.20 eV for the majority spin and 1.36 eV for the minority spin, which add in squares. In these sums the two spins have 0.18 and 0.21 states per eV and atom, with root-mean-square velocities of 2.36 and 2.45 × 10⁵ m/s. With one relaxation time, the current's spin polarisation is 12%, in favour of the minority spin.", "The remaining notes are on the crystal's structure and ground state.", "The magnetic order is undecided, since the lowest states are too close to rank with confidence. DFT often gives a metal weak moments that the real one lacks, so this one's may not be real."]}, "run_times": {"this_property": ["r²SCAN single point with band energies, 4 runs (20 atoms, 256 k-points, spin-polarised): from 40 s (bands at 30 k-points) to 70 s (bands at 160 k-points) on 16 vCPUs (AMD EPYC), summing to 3.5 min.", "BoltzTraP2, band interpolation and Boltzmann transport, 2 runs (20 atoms, 24 bands): 3 s (30 irreducible k-points) and 4 s (70 irreducible k-points) on 4 vCPUs (Intel Xeon).", "Together these used 56 vCPU-minutes."]}}